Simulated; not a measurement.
{"formula": "La8RuAu2C", "space_group": "P-1", "property": "magnetic ground state among collinear orders", "method": {"name": "r²SCAN", "program": "dft", "known_error": "On metals with no moment on V to Ni or in an f shell in our tests, it told rightly whether a magnet has a net moment or is an antiferromagnet in 4 of 7, gave moments to 7 of 18 that have no magnetic order, and made weak magnets' moments several times too large. Its competing phases and elements may have used any of our builds. Put on one zero, their energies agreed within 0.13 meV per atom in nine of ten, but about one magnetic run in fifty ended in another state."}, "notes": ["The moments are spins alone, and a site's is that within a sphere whose radius is about 0.4 of its atom's shortest bond.", "A label such as La1 counts that element's sites, in the structure's order.", "The values with spin–orbit coupling rest on a further run, with no atom moved and the spins started along c. All the others leave it out.", "The polarisation is averaged over about 0.1 eV."], "caution": "Some of these results are doubtful; see the notes after them.", "structure": {"cell": {"a": 6.886, "b": 7.378, "c": 7.792, "alpha": 105.04, "beta": 106.42, "gamma": 92.48}, "sites": [["La", "2i", 0.1844, 0.6924, 0.4685], ["La", "2i", 0.193, 0.6616, 0.9625], ["La", "2i", 0.2511, 0.1601, 0.3605], ["La", "2i", 0.2529, 0.1521, 0.8382], ["Ru", "1a", 0, 0, 0], ["Au", "2i", 0.4958, 0.4993, 0.7403], ["C", "1b", 0, 0, 0.5]], "relaxed_in": "r²SCAN", "starting_structure": "a calculated one from the Alexandria database"}, "values": {"magnetic_order": "ferromagnetic", "kind_of_order_is_decided_in_this_method": true, "net_moment_μB_per_formula_unit": 1.33, "magnetisation_T": 0.043, "site_moments_μB": {"La1": 0.08, "La2": 0.13, "Ru": -0.06}, "spin_polarisation_at_fermi_level_percent": 5, "with_spin_orbit": {"net_spin_moment_μB_per_formula_unit": 1.34}, "without_it_on_the_same_k_points": {"net_spin_moment_μB_per_formula_unit": 1.33}, "list_of_orders": [{"order": "parallel spins", "energy_meV_per_magnetic_atom": 0}, {"order": "no moments", "energy_meV_per_magnetic_atom": 24}]}, "ground_state": {"method": "r²SCAN", "program": "dft", "energy_above_hull_meV_per_atom": 73}, "notes_on_the_results": {"notes": ["By their coarse meshes of k-points, the list's energies can be several meV off.", "DFT often gives a metal weak moments that the real one lacks, so this one's may not be real.", "This is the lowest state found from nine collinear starts. The list's distances and energies, per magnetic atom, are from rougher runs with fewer k-points, on the structure relaxed from parallel spins. With the two compared states relaxed and with the full k-points, the best other state lies 22 meV per magnetic atom higher. The atoms that count as magnetic here are half of the La."]}}